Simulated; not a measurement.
{"film": "amorphous InGaZnO₄ (cooled at 270 K/ps)", "defect": "one H in an oxygen vacancy", "method": "Plane-wave PAW DFT in VASP 6.6.1, with the potentials In_d, Ga_d_GW, Zn, O and H, at 450 eV, in a periodic amorphous cell of about 72 metal atoms, made self-consistent at the one k-point (¼, ¼, ¼). Each run begins with a rough one in PBEsol, which in a charged cell gives a BRMIX warning, as it starts from neutral atoms. Every run is a single point at a structure that r²SCAN relaxed in our DFT code, in a cell that a learned potential had quenched. A defect's structure is a minimum from a search about one site. It needn't be the lowest there, nor its charge the stable one. The cell has one defect for about 100 O, and a uniform background cancels any charge. Its O are matched to the perfect film's by the least movement, which also names any vacant site, and a distance from the defect is from the nearest of that site and its H. r²SCAN and LAK are meta-GGAs, and HSE06 is a screened hybrid. A shift is a core electron's binding energy, as XPS sees it, less its element's mean in the perfect cell. An initial-state shift has no hole, and is that of the depth of r²SCAN's 1s level, for the metals too. A shift with the hole comes from the cost in total energy of taking an electron from one atom's O 1s, In 3d, Ga 2p or Zn 2p shell and out of the cell, while the valence electrons relax, without spin, and the atoms and the other core electrons are held. That cost less the 1s level's depth is set against its mean over eight O, or two atoms of that metal, drawn at random from the perfect cell, and the difference is added to the initial-state shift. A defect's cell is aligned with the perfect one on the levels of the half of the atoms that lie furthest from the defect. The atoms described are any hydroxyl's O, the nearest metal to any H on metal and, where electrons are trapped, the nearby metal or pair of metals whose spheres gain most s electrons in r²SCAN. Beside an H, those must also match the metals that hold the electrons in our DFT code. If that leaves no O or no metal, the most changed one is added, which is that within 4 Å whose 1s level the defect moves most, up or down. In, Ga and Zn count as bonded to O within 2.65, 2.35 and 2.5 Å, and to H within 2.45, 2.2 and 2.25, and H to O within 1.3.", "film's_making": "The film is modelled by 8 cubic, periodic and stoichiometric cells of 168 atoms, with no surface and no hydrogen of their own. A learned potential cooled each from a melt, at 270 K/ps from 1,900 to 700 K, at no pressure. r²SCAN relaxed the cells to zero pressure, though a cube keeps a shear stress of about 1 GPa, and aged them: it put a vacancy (neutral, and +2) or a proton at each O, or a hydride beside each metal atom, relaxed, undid that and relaxed again, and kept any form that was over 0.04 eV lower with no O–O or metal–metal bond. A wider search can still find lower ones. A sputtered or ALD film isn't made so, and its structure may differ.", "known_errors": "An initial-state shift can have the wrong sign beside a defect: in our first 450 or so defects, r²SCAN's hole added 0.4 to 1.0 eV at a hydroxyl, and took 0.3 to 1.0 eV from a metal with trapped electrons, 0.2 ± 0.1 from a hydride's metal and 0.1 ± 0.2 from an O beside a vacancy. Beside a charged defect that was alone, with no free carriers, the shifts would be roughly 0.2 eV higher for each positive charge and lower for each negative one, which can be 100% of them, and that isn't added. The few drawn atoms leave the zero of the shifts with a hole unsure by about 0.04 eV, or 8% of a shift of 0.5 eV. In five defects' cells, a cutoff of 600 eV or four k-points moved r²SCAN's shifts by at most 0.01 eV, or 2% of their mean size. Between gases, such shifts were within about 5% of those of PySCF with all electrons, though each metal had only two or three gases. No larger cell was tried, and no second code has repeated a film.", "lab_check": "Against hydroxyls' measured O 1s shifts in eight crystalline hydroxides and oxyhydroxides, r²SCAN's were 14% (0.16 eV) off on average, mostly too small, which passes our bar of 25%. LAK's and HSE06's were 12% off. In amorphous InGaZnO₄, ZnGa₂O₄ and ZnAl₂O₄, seven separations of O 1s from a metal's line, less the same in that metal's own oxide, were 92% (0.23 eV) off in r²SCAN, which misses that bar, though the sources themselves scatter by 0.1 to 0.3 eV. The shifts of metal–metal bonds in GaSe and InSe had the right sign and were 33% too small, but are too few for a test. No shift at a vacancy or a hydride was checked.", "series": "XPS shifts: single H atoms in oxygen vacancies in amorphous InGaZnO₄ (cooled at 270 K/ps)", "cell": {"name": "cell 6, site 118", "atoms_with_no_defect": "In24 Ga24 Zn24 O96", "side_Å": 12.91, "film's_density_g/cm³": 5.75}, "charge": "+1", "hydrogen_is": "H on metal", "metals_about_the_vacant_site_in_the_perfect_film": "InZn3", "atoms_within_4_Å_of_the_defect_or_described_below,_by_their_numbers_in_this_cell,_xyz_in_Å": "the vacant site: 3.01 -0.82 -3.34; H 167: 0.00 0.00 0.00; Ga 27: 1.34 0.05 -0.73; Zn 70: 3.37 -1.90 -1.81; O 82: 1.00 -0.34 -2.53; Zn 61: 1.35 0.37 -4.29; O 79: 2.63 -3.04 -3.20; O 114: 2.90 0.26 -5.35; Ga 31: -2.42 -0.11 0.73; O 106: 1.49 -0.60 2.02; In 10: 4.35 -1.20 -5.53; O 144: -1.87 1.60 0.92; O 159: -2.28 -0.93 -1.00; O 72: -1.63 -1.54 1.55; O 126: 2.10 1.75 -0.86; Zn 66: 1.56 -2.84 -4.88; O 75: 5.30 -2.48 -4.20; O 90: 2.93 -0.86 -0.32; O 112: 0.28 -1.49 -4.82; O 119: 5.83 -0.06 -1.98; O 92: -0.20 -2.84 -1.50; O 84: 5.76 0.28 -4.87; In 19: -0.75 -1.42 -2.92; In 18: -1.71 -2.88 -0.08; In 21: -0.10 -1.51 2.99; O 147: -0.40 1.22 3.13; Ga 40: 5.76 1.19 -3.30; O 127: 3.08 -2.85 -6.09; In 20: 1.80 1.28 2.71; O 88: 4.87 -2.95 -1.28; Zn 63: -2.55 2.31 -0.75; O 163: -1.17 2.62 -2.16; O 137: 4.66 2.41 -2.42; In 17: 0.96 2.97 -2.07; In 23: 4.07 -4.27 -4.37; In 5: 6.43 -2.05 -2.38; In 6: 2.87 -2.08 1.49; O 146: 0.80 2.25 -4.09; In 16: 1.24 -4.11 -2.05", "about_this_form": ["The film doesn't go back once this defect is undone, so its changes include a lasting rearrangement."], "atoms": [{"line": "O 1s of atom 106", "is": "the most changed O within 4 Å", "neighbours_(and_how_many_O_each_metal_has)": "In at 2.03 Å (5 O), In at 2.07 Å (5 O), In at 2.10 Å (6 O)", "from_the_defect_Å": 2.58, "in_the_perfect_film": "Ga at 1.91 Å (4 O), In at 2.17 Å (6 O), In at 2.20 Å (5 O), In at 2.27 Å (6 O)", "moved_from_there_Å": 0.49, "initial-state_shift_in_r²SCAN_eV": -0.53, "of_which_the_change_from_the_perfect_film_eV": -1.16, "shift_with_the_hole_eV": {"r²SCAN": -0.68, "LAK": -0.72, "HSE06": -0.68}}, {"line": "Ga 2p of atom 27", "is": "the nearest metal to an H on metal", "neighbours": "O at 1.87, 1.87 and 1.87 Å; H at 1.53 Å; nearest metal Zn at 3.02 Å", "from_the_defect_Å": 1.53, "in_the_perfect_film": "O at 1.82, 1.85, 1.90 and 1.91 Å; nearest metal In at 3.04 Å", "moved_from_there_Å": 0.54, "initial-state_shift_in_r²SCAN_eV": -0.63, "of_which_the_change_from_the_perfect_film_eV": -1.0, "shift_with_the_hole_eV": {"r²SCAN": -0.74, "LAK": -0.79, "HSE06": -0.81}}], "other_atoms_within_4_Å": {"columns": "the atom (and its neighbours), its distance from the defect in Å, its initial-state shift in r²SCAN, and the change in that from the perfect film, in eV", "rows": ["Zn 70 (3 O, was 4 O) 1.91 0.54 0.73", "O 82 (InGaZn, was In2Ga) 2.22 -0.47 -0.69", "Zn 61 (5 O, was 3 O) 2.26 -0.28 -0.98", "O 79 (In2Zn2, was In3Zn) 2.26 0.49 0.60", "O 114 (In2Zn) 2.28 -0.06 0.43", "Ga 31 (4 O) 2.54 -0.12 -0.03", "In 10 (5 O, was 6 O) 2.60 -0.23 0.13", "O 144 (Ga2Zn) 2.63 -0.13 -0.16", "O 159 (In2Ga2) 2.66 0.29 -0.15", "O 72 (In2Ga) 2.72 0.09 0.02", "O 126 (In2Ga, was In3Ga) 2.87 -0.16 -0.55", "Zn 66 (4 O) 2.93 0.34 0.00", "O 75 (In3Zn) 2.96 -0.11 0.06", "O 90 (InGaZn, was In2GaZn) 3.02 -0.04 -0.19", "O 112 (InGaZn2) 3.18 0.19 -0.66", "O 119 (In2Ga, was In2GaZn) 3.22 -0.47 -0.40", "O 92 (In3) 3.22 -0.13 -0.11", "O 84 (InGa2) 3.33 -0.55 -0.34", "In 19 (6 O) 3.33 -0.23 -0.37", "In 18 (5 O) 3.35 -0.27 -0.16", "In 21 (5 O) 3.35 -0.09 -0.36", "O 147 (In2Ga) 3.38 0.08 -0.17", "Ga 40 (4 O) 3.40 -0.52 -0.43", "O 127 (In3Zn) 3.43 0.24 0.18", "In 20 (5 O, was 6 O) 3.49 -0.28 -0.39", "O 88 (In2Zn2) 3.50 -0.81 -0.28", "Zn 63 (4 O) 3.52 -0.42 -0.16", "O 163 (In2Zn2) 3.59 -0.11 -0.12", "O 137 (In2Ga) 3.74 -0.58 -0.44", "In 17 (5 O) 3.75 0.15 -0.42", "In 23 (6 O) 3.76 -0.09 0.24", "In 5 (6 O) 3.76 -0.92 -0.25", "In 6 (6 O) 3.85 0.23 0.31", "O 146 (In3Zn) 3.85 -0.21 -0.64", "In 16 (5 O, was 4 O) 3.96 0.35 0.14"]}, "initial-state_shifts_in_r²SCAN_of_the_cell's_95_O": {"mean_change_from_the_perfect_film_of_the_20_within_4_Å_eV": -0.24, "greatest_eV": {"here": 0.78, "at_the_same_sites_in_the_perfect_film": 0.85}, "number_over_+0.8_eV": {"here": 0, "at_the_same_sites_in_the_perfect_film": 1}}, "rough_addition_to_the_shifts_beside_the_defect_if_it_were_alone,_with_no_background_or_free_carriers,_as_a_point_charge_in_the_film's_calculated_static_permittivity_eV": 0.22, "mean_seconds_for_one_hole_on_16_vCPUs,_with_the_last_two_starting_from_r²SCAN's_orbitals": {"the start in PBEsol": 271, "r²SCAN": 482, "LAK": 541, "HSE06": 2438}, "run_times": ["r²SCAN ground state, with core levels and field gradients, in VASP, 2 runs (168 atoms): 670 to 747 s each on 16 vCPUs (AMD EPYC, Intel Xeon).", "single points with a core hole in r²SCAN, then LAK, then HSE06, in VASP, 2 runs (168 atoms): 3,509 to 3,957 s each on 16 vCPUs (AMD EPYC, Intel Xeon).", "LAK ground state, with core levels and field gradients, in VASP (168 atoms): 729 s on 16 vCPUs (Intel Xeon).", "HSE06 ground state, with core levels and field gradients, in VASP (168 atoms): 2,835 s on 16 vCPUs (Intel Xeon)."]}